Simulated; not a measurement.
{"formula": "Ti", "space_group": "P6_3/mmc", "property": "sound speeds, the Debye temperature, and rough estimates of the thermal conductivity", "method": {"name": "Christoffel's equation for sound, starting from the crystal as relaxed in MS2", "program": "VASP 6.6.1", "run_in": "MS2", "by_quantity": ["Debye temperature, longitudinal speed of sound, transverse speed of sound: MS2, from the elastic constants"], "in_general": "The elastic constants, from strained cells in the ground state's own method, give the speeds and the Debye temperature. Cahill's model gives the conductivity of a glass, and Slack's formula a rough one for the crystal, with no scattering calculated and the anharmonicity guessed from Poisson's ratio. In our test on 51 measured crystals, with r²SCAN's elastic constants, Slack's was typically off by a factor of 2.6, either way. The ground state's own program gives the stresses. Our own scripts fit the elastic constants to them, and apply the published formulas."}, "structure": {"cell": {"a": 2.928, "c": 4.631}, "sites": [["Ti", "2c", "1/3", "2/3", 0.25]], "relaxed_in": "MS2", "starting_structure": "a measured one from the Crystallography Open Database"}, "values": {"longitudinal_sound_speed_of_a_polycrystal_in_km/s": 6.63, "shear_sound_speed_of_a_polycrystal_in_km/s": 3.63, "Debye_mean_of_the_sound_speeds_in_km/s": 4.05, "highest_sound_speed_in_any_direction_in_km/s": 6.78, "lowest_sound_speed_in_any_direction_in_km/s": 3.55, "acoustic_impedance_of_a_polycrystal_in_MRayl": 30.7, "Debye_temperature_from_the_elastic_constants_in_K": 467, "least_lattice_thermal_conductivity_at_300_K_by_Cahill's_model_in_W/(m_K)": 0.99, "lattice_thermal_conductivity_at_300_K_by_Slack's_formula_in_W/(m_K)": null}, "notes_on_the_results": {"notes": ["Sound, from the elastic constants by VASP's MS2: in a polycrystal 6.63 km/s lengthwise and 3.63 in shear, from a bulk modulus of 122 GPa, a shear modulus of 61.0 GPa and a density of 4.62 g/cm³. Its acoustic impedance is 30.7 MRayl.", "The three waves' speeds in km/s are 6.66, 3.63 and 3.55 along a; 6.78, 3.55 and 3.55 along c. Over all directions they range from 3.55 to 6.78.", "Debye temperature: 467 K, from a mean speed of 4.05 km/s, which is over the single crystal's directions and weights the slowest waves most.", "Cahill's model gives 0.99 W/(m K) at 300 K for the conductivity that its lattice would have as a glass, which is roughly the least that it could have.", "In MS2 it is a metal, whose electrons carry and scatter heat, so Slack's estimate is left out."]}, "run_times": {"this_calculation": ["The learned potential PET-OMat, finite-difference Hessian to precondition DFT's relaxation, 4 runs (2 atoms): 1 to 10 s each on 4 vCPUs (AMD EPYC), summing to 23 s.", "VASP, MS2 relaxation in a fixed cell for the elastic constants, 2 runs (2 atoms, 14,112 k-points, 1 step): 64 to 99 s each on 16 vCPUs (AMD EPYC).", "VASP, MS2 relaxation in a fixed cell for the elastic constants, 2 runs (2 atoms, 14,112 k-points): 10 min (3 steps) and 17 min (4 steps) on 32 vCPUs (AMD EPYC).", "Together these used 15 vCPU-hours."]}}